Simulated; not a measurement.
{"step": "Hf(N(CH3)2)(NH2)* → Hf(N(CH3)2)(NH)* + H*", "face": "HfN(100)", "about": "Part of a network of reactions for the thermal atomic layer deposition of HfN on itself. The slab was cut from the crystal at rev-vdW-DF2's lattice (a = 4.529 Å), and is 6.9 Å thick, with its lowest 50% of atoms held and Hf and N outermost. In rev-vdW-DF2 it had the lowest surface energy of 6 endings with the film's own formula, of 6 low-index faces that aren't polar, each in its smallest cell. In rev-vdW-DF2's tests of this slab with Cl, CO and an adatom, a finer k-mesh than the energies' moved an energy of adsorption by up to 0.02 eV (1.1%), a wider cell (where the site was the same) by 0.01 eV (0.6%), and more held layers by 0.07 eV (3.0%), where the percentages are of those energies' mean size. Its low work function can bring the program's warning of density in the vacuum, but 7.5 Å more vacuum moved the energies of NH₃, NH₂ and Br by at most 0.001 eV (0.1% of their binding). Vibrations are taken on a rigid slab, so by the reduced mass the stretch of a bond to one of its N, other than H's, can be a quarter or more too low.", "method": "Plane-wave PAW DFT in our DFT code. rev-vdW-DF2 made the structures and vibrations, from starts that learned potentials proposed, and r²SCAN+rVV10, optB88-vdW and RPBE are single points on those structures. optB88-vdW is close kin to rev-vdW-DF2, so their agreement shows little, and RPBE has no dispersion, so it binds large fragments too weakly. A star marks what is adsorbed. Each fragment is alone in its cell on a clean face, where a film that grows is crowded and rough. Energies are electronic, with no zero-point energy unless they say so. The slab is Hf40N40, with its lowest 40 atoms held, in a cell of 1.03 nm² by 25 Å, with a dipole correction. Its k-mesh is 2×2 shifted for structures and 3×3 for energies, which are extrapolated from a Gaussian smearing of 0.2 eV. Each energy had a search for lower electronic states. rev-vdW-DF2's also tested for a magnet, and the other methods have spin only where it found one. Wavenumbers are with the slab held still, so by the reduced mass the stretch of a bond to one of its atoms is too low, by up to about half where that atom is much the lighter. Reactants and products are each at their lowest found, and apart, from runs that aren't among those timed here. Atoms count as bonded within 1.22 times the sum of their covalent radii plus 0.1 Å, and hollows of different stacking aren't told apart.", "search": "The learned potential PET-MAD began 18 scans and 40 guesses with the bonds half made, and refined the lowest, which it also tried at 24 other places. Another learned potential climbed from 32 copies of the lowest tops. DFT tried 1 of the lowest paths, and a lower one may exist. Moves between sites and conformers are taken to be faster than the step. One calculator jumped between all these structures, which is the likely cause of any warning on its trajectory's energy.", "known_errors": ["Against 15 barriers of small molecules on Ru, Rh, Ir and NiAl, derived from measurements (three are those of functionals that match molecular beams, one of them RPBE), the mean absolute error was 0.41 eV (46% of the mean size) in rev-vdW-DF2, 0.50 (55%) in r²SCAN+rVV10, 0.35 (39%) in optB88-vdW and 0.16 (18%) in RPBE. On average rev-vdW-DF2 put the 7 from the gas 0.56 eV (77%) too low, the 5 splittings on the surface 0.29 eV (31%) too low and the 3 recombinations 0.28 eV (22%) too high. In rev-vdW-DF2, 29 differences between them of over 0.2 eV (0.87 on average) were 58% off, and 86% had the right sign. So rev-vdW-DF2 missed our pass mark (0.2 eV and 25%, with differences under 50% off and 85% right in sign). RPBE met it. Trends between faces are barely tested. No measured case had a halogen, a precursor or a large ligand, or was on Mo or a silicide.", "In all 26 whole reactions that were checked against tabulated enthalpies (of metal halides, carbonyls and RuO₄), all four methods put the way from the gaseous precursor to the film too far uphill, by a mean 1.6 to 1.9 eV a molecule (47% to 57% of the mean size). Their spread doesn't show this error, and how it's shared among the steps is unknown.", "A random 162 steps were searched again on PET-MAD alone, about three times as hard and from another seed. In rev-vdW-DF2 its top was over 0.1 eV lower (about 14% of a typical barrier) in 24, and that much higher in 11. Only 10 of the lower ones were converged saddles that lead to the products, and those were at most 0.5 eV lower.", "As a test of the program alone, VASP made r²SCAN+rVV10 single points on the same structures for 1099 steps of smaller fragments without spin. Its barriers differed from our DFT code's by a mean 0.004 eV (0.6% of their mean size), and by at most 0.03."], "outcome": "The top is a saddle that was converged on DFT's forces, with a negative curvature along its mode. DFT relaxations from its two sides gave the structures before and after it. Those could stop at 0.05 eV/Å, so either may be a shelf and no true minimum.", "top_above_the_reactants_eV": {"rev-vdW-DF2": 0.83, "r²SCAN+rVV10": 0.84, "optB88-vdW": 0.85, "RPBE": 0.86, "range": "0.03 eV, 4% of their mean size (0.02 eV without RPBE)"}, "reaction_energy_eV": {"rev-vdW-DF2": -0.25, "r²SCAN+rVV10": -0.49, "optB88-vdW": -0.4, "RPBE": -0.38, "range": "0.24 eV, 63% of their mean size (0.24 eV without RPBE)", "signs": "agree"}, "rates": {"about": "By transition-state theory, at kT/h over the highest in free energy of the top and the two sides, with no tunnelling, diffusion or count of equivalent paths. Where two fragments meet, a constant is per site, and is to be multiplied by both coverages. The adsorbate's atoms vibrate harmonically on a rigid slab, with imaginary modes and those under 50 cm⁻¹ raised to that, which understates the entropy of what is loosely bound.", "°C": [200, 300, 400], "forward": {"rev-vdW-DF2_zero_point_change_to_the_top_eV": -0.15, "rev-vdW-DF2_prefactor_over_the_top_at_300_°C_per_s": "5.7e+12", "log10_rate_constant_per_s": {"rev-vdW-DF2": [5.6, 6.8, 7.8], "r²SCAN+rVV10": [5.4, 6.7, 7.6], "optB88-vdW": [5.3, 6.6, 7.6], "RPBE": [5.2, 6.6, 7.5], "range": [0.4, 0.2, 0.3], "range_without_RPBE": [0.3, 0.2, 0.2]}}, "backward": {"rev-vdW-DF2_zero_point_change_to_the_top_eV": 0.01, "rev-vdW-DF2_prefactor_over_the_top_at_300_°C_per_s": "4.6e+12", "log10_rate_constant_per_s": {"rev-vdW-DF2": [1.0, 3.1, 4.5], "r²SCAN+rVV10": [-1.7, 0.8, 2.6], "optB88-vdW": [-0.8, 1.5, 3.2], "RPBE": [-0.7, 1.7, 3.3], "range": [2.7, 2.3, 1.9], "range_without_RPBE": [2.7, 2.3, 1.9]}}}, "in_rev-vdW-DF2": {"apart": {"Hf(N(CH3)2)(NH2)*": "Hf to 4 Hf and 1 N; N to 1 Hf (×2)", "Hf(N(CH3)2)(NH)*": "Hf to 4 Hf and 1 N; N to 1 Hf (×2)", "H*": "H to 1 Hf"}, "along_the_path": {"before": {"eV_against_the_top_on_the_structures_mesh": -0.82, "parting_N11–H13_Å": 1.03, "bonded": "Hf to 4 Hf and 1 N; N to 1 Hf (×2)"}, "top": {"eV_against_the_top_on_the_structures_mesh": 0.0, "parting_N11–H13_Å": 1.43, "bonded": "Hf to 4 Hf and 1 N; N to 1 Hf (×2)"}, "after": {"eV_against_the_top_on_the_structures_mesh": -1.6, "parting_N11–H13_Å": 2.9, "bonded": "Hf to 4 Hf and 1 N; N to 1 Hf (×2); H to 1 Hf"}}, "at_the_top": {"bonds_to_the_slab_Å": {"Hf1–N(s)": [2.09], "Hf1–Hf(s)": [3.1, 3.14, 3.15, 3.15], "N6–Hf(s)": [2.41], "N11–Hf(s)": [2.33]}, "own_bonds_Å": {"Hf1–N6": 2.23, "C2–N6": 1.47, "N6–C7": 1.47, "Hf1–N11": 2.02, "Hf1–H13": 1.95}, "bader_charge_e": -0.43, "bader_charges_e": {"Hf1": 1.41, "C2": 0.3, "N6": -1.23, "C7": 0.3, "N11": -1.32}, "work_function_eV": {"clean": 2.87, "with_it": 2.73}, "d_band_centre_of_the_bonded_atoms_when_clean_eV": 1.44, "largest_move_of_a_slab_atom_Å": 0.17, "wavenumbers_cm-1": "1320i 73 85 87 116 148 160 182 220 237 262 278 304 366 474 569 620 684 832 895 1026 1065 1098 1114 1203 1369 1394 1411 1424 1439 1450 1544 2774 2795 2879 2884 2982 2998 3427", "structure_Å": "Hf1 0.00 0.00 2.05; C2 -2.02 2.34 2.95; H3 -1.18 2.95 2.59; H4 -2.97 2.86 2.68; H5 -1.99 2.31 4.06; N6 -1.97 0.99 2.37; C7 -3.07 0.20 2.94; H8 -4.06 0.62 2.65; H9 -3.03 0.20 4.05; H10 -3.02 -0.84 2.58; N11 1.90 -0.62 2.28; H12 2.75 -0.69 2.85; H13 1.79 0.77 2.01; Hf(s) -2.04 1.04 -0.04; Hf(s) 1.10 2.08 -0.05; Hf(s) 2.14 -1.06 0.01; Hf(s) -0.99 -2.10 -0.07; N(s) 0.05 -0.01 -0.03"}}, "run_times": ["a search for a fragment's poses with the learned potential PET-MAD (93 atoms): 1,129 s on 16 vCPUs (Intel Xeon).", "a search for a step's saddles with the learned potential PET-MAD (93 atoms): 729 s on 16 vCPUs (AMD EPYC).", "rev-vdW-DF2 search for a saddle and its ends in our DFT code, with the learned potential PET-MAD choosing the steps (93 atoms): 1,249 s on 16 vCPUs (Intel Xeon).", "rev-vdW-DF2 relaxation of a slab in our DFT code (80 atoms): 41 s on 16 vCPUs (AMD EPYC).", "rev-vdW-DF2 single point on a slab in our DFT code, with a search for lower electronic states, 3 runs (80 to 93 atoms): 50 to 719 s each on 16 vCPUs (AMD EPYC, Intel Xeon).", "r²SCAN+rVV10 single point on a slab in our DFT code, with a search for lower electronic states, 2 runs (80 to 93 atoms): 185 to 349 s each on 16 vCPUs (AMD EPYC).", "optB88-vdW single point on a slab in our DFT code, with a search for lower electronic states, 2 runs (80 to 93 atoms): 68 to 231 s each on 16 vCPUs (AMD EPYC, Intel Xeon).", "RPBE single point on a slab in our DFT code, with a search for lower electronic states, 2 runs (80 to 93 atoms): 60 to 73 s each on 16 vCPUs (AMD EPYC, Intel Xeon).", "searches for saddles and their ends with a learned potential, and not DFT (93 atoms): 8 s on one shared H100.", "rev-vdW-DF2 force constants of an adsorbate by finite differences in our DFT code, 3 runs (93 atoms): 871 to 1,550 s each on 16 vCPUs (AMD EPYC, Intel Xeon)."]}